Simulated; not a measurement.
{"series": "O₂_Se in monolayer WSe₂", "what_changes": "the biaxial strain", "about": "These values are gathered from the members' own records, and the series may have further members that aren't given here. A pair of members is compared in the methods that have both. The methods disagree on it if two put it in opposite orders, each by more than any stated margin, and it's otherwise too close to tell if one is within that margin. Signs are counted likewise. A percentage is null where the mean size is within the margin. Agreement between methods doesn't show that they're right.", "quantities": [{"quantity": "the neutral defect's formation energy, with every element from its own phase, in eV", "methods_and_checks": ["Plane-wave DFT, of single defects or pairs in free-standing monolayers, in cells of 72 to 252 sites at Γ, with no spin–orbit coupling. Each charge's lowest shape and spin was searched for, and charged cells are corrected to a lone defect. HSE06, r²SCAN+rVV10 and rev-vdW-DF2 are relaxed on their own lattices. The screened hybrid, whose exact exchange follows the sheet's screening, is a single point on HSE06's structure. X_Y is X on a site of Y, v a vacancy, ad an adatom and i an interstitial. The levels missed their lab check, by about 15% of the gap against 12 that were measured on substrates, and ordered those no better than chance. HSE06's type of doping was right in 24 of 26 cases. No formation energy was checked against a measurement."], "members": [{"member": "-2%", "HSE06": -1.2, "r²SCAN+rVV10": -2.14, "rev-vdW-DF2": -2.29}, {"member": "0%", "HSE06": -1.26, "r²SCAN+rVV10": -2.18, "rev-vdW-DF2": -2.34}, {"member": "+2%", "HSE06": -1.3, "r²SCAN+rVV10": -2.21, "rev-vdW-DF2": -2.38}, {"member": "+4%", "HSE06": -1.31, "r²SCAN+rVV10": -2.22, "rev-vdW-DF2": -2.4}], "agreement": {"margin": 0.1, "all methods": {"on_each_member's_sign": {"agree": 4, "disagree": 0}, "on_each_pair's_order": {"agree": 0, "disagree": 0, "too_close_to_tell": 6}}, "r²SCAN+rVV10 against HSE06": {"on_each_member's_sign": {"agree": 4, "disagree": 0}, "on_each_pair's_order": {"agree": 0, "disagree": 0, "too_close_to_tell": 6}, "mean_difference": -0.92, "mean_absolute_difference_as_percent_of_the_mean_size": 72.6, "mean_absolute_difference_in_changes_between_members_as_percent_of_their_mean_size": null}, "rev-vdW-DF2 against HSE06": {"on_each_member's_sign": {"agree": 4, "disagree": 0}, "on_each_pair's_order": {"agree": 1, "disagree": 0, "too_close_to_tell": 5}, "mean_difference": -1.08, "mean_absolute_difference_as_percent_of_the_mean_size": 85.6, "mean_absolute_difference_in_changes_between_members_as_percent_of_their_mean_size": null}}}, {"quantity": "the (0/-1) level, in eV above the middle of each method's own gap", "methods_and_checks": ["Plane-wave DFT, of single defects or pairs in free-standing monolayers, in cells of 72 to 252 sites at Γ, with no spin–orbit coupling. Each charge's lowest shape and spin was searched for, and charged cells are corrected to a lone defect. HSE06, r²SCAN+rVV10 and rev-vdW-DF2 are relaxed on their own lattices. The screened hybrid, whose exact exchange follows the sheet's screening, is a single point on HSE06's structure. X_Y is X on a site of Y, v a vacancy, ad an adatom and i an interstitial. The levels missed their lab check, by about 15% of the gap against 12 that were measured on substrates, and ordered those no better than chance. HSE06's type of doping was right in 24 of 26 cases. No formation energy was checked against a measurement."], "members": [{"member": "-2%", "note": "HSE06's gap is 2.15 eV.", "HSE06": 1.23, "screened hybrid": 1.18, "r²SCAN+rVV10": 1.1}, {"member": "0%", "note": "HSE06's gap is 2.08 eV.", "HSE06": 1.19, "screened hybrid": 1.17, "r²SCAN+rVV10": 1.1, "rev-vdW-DF2": 1.05}, {"member": "+2%", "note": "No such level was found in or near the gap."}, {"member": "+4%", "note": "HSE06's gap is 1.49 eV. At the charge -1 the carrier is lower when spread over the cell in HSE06 and r²SCAN+rVV10, where a higher state that holds it is counted.", "HSE06": 1.13, "screened hybrid": 1.15, "r²SCAN+rVV10": 1.09}], "agreement": {"margin": 0.1, "all methods": {"on_each_member's_sign": {"agree": 3, "disagree": 0}, "on_each_pair's_order": {"agree": 0, "disagree": 0, "too_close_to_tell": 3}}, "screened hybrid against HSE06": {"on_each_member's_sign": {"agree": 3, "disagree": 0}, "on_each_pair's_order": {"agree": 0, "disagree": 0, "too_close_to_tell": 3}, "mean_difference": -0.0167, "mean_absolute_difference_as_percent_of_the_mean_size": 2.5, "mean_absolute_difference_in_changes_between_members_as_percent_of_their_mean_size": null}, "r²SCAN+rVV10 against HSE06": {"on_each_member's_sign": {"agree": 3, "disagree": 0}, "on_each_pair's_order": {"agree": 0, "disagree": 0, "too_close_to_tell": 3}, "mean_difference": -0.0867, "mean_absolute_difference_as_percent_of_the_mean_size": 7.3, "mean_absolute_difference_in_changes_between_members_as_percent_of_their_mean_size": null}}}]}